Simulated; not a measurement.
{"formula": "Hf2RhAu6", "space_group": "C2/m", "property": "optical response and colour of a metal", "method": {"name": "r²SCAN", "program": "dft", "known_error": "In our tests on 21 metals, its reflectance near 633 nm missed the measured one by 4 percentage points in the median, but by 19 to 28 in copper, TiN and AuAl₂, and in an earlier test by 38 in VN."}, "notes": ["The spectrum is that of independent particles, without local fields or spin–orbit coupling. The free electrons' damping isn't calculated, but taken as 0.1 eV. The transitions between bands are smeared by 0.1 eV, and their lifetimes, which would smooth peaks and dips, are left out.", "A reflectance is a flat surface's at normal incidence, and the colour is that of its mirror reflection in daylight. They and ε are means over polarisations. The film is free-standing and has that mean ε, and the sunlight is AM1.5G. The sphere is far smaller than the wavelength, and a value for a range is a mean over photon energy.", "r²SCAN puts the filled d bands of Au too high, so any transitions from them begin too low, in a true metal by some tenths of an eV.", "The lowest plasmon is taken as the first energy at which ε₁ rises through zero with an ε₂ under 2, or under 5 if that zero is sharp. The strongest peak of energy loss can lie far higher. Over 8 eV ε₁ often grazes zero, so the plasmon can be many eV wide, and another zero could have counted. Its energy hasn't been tested against measurement."], "values": {"unscreened_plasma_energy_of_free_electrons_eV": 3.87, "least_unscreened_plasma_energy_over_polarisations_eV": 3.13, "polarisation_of_plasmon_and_onset": "in the direction in which the crystal conducts best", "lowest_plasmon_eV": 11.72, "interband_onset_eV": null, "reflectance_percent": {"450 nm": 50, "550 nm": 51, "633 nm": 52, "650 nm": 53}, "permittivity_at_633_nm": {"ε1": 5.1, "ε2": 22}, "interband_ε2": {"0.5 eV": 40, "0.75 eV": 31, "1 eV": 26, "1.25 eV": 24, "1.5 eV": 22, "2 eV": 22, "3 eV": 17, "5 eV": 8.7}, "colour_CIELAB": {"L*": 77, "a*": 0, "b*": 1, "C*": 1}, "sunlight_absorbed_by_an_opaque_piece_percent": 46, "daylight_through_a_10_nm_film_percent": 21, "width_of_hyperbolic_range_eV": 0.0, "absorption_of_a_small_sphere_in_water_um2_per_um3": {"400 to 700 nm": 12, "700 to 1350 nm": 5.1}, "mean_interband_ε2_from_800_to_2500_nm": 28}, "structure": {"cell": {"a": 13.141, "b": 3.815, "c": 6.835, "beta": 112.59}, "sites": [["Hf", "4i", 0.4429, 0, 0.6935], ["Rh", "2a", 0, 0, 0], ["Au", "4i", 0.1033, 0, 0.6637], ["Au", "4i", 0.2241, 0, 0.3343], ["Au", "4i", 0.3382, 0, 0.0003]], "relaxed_in": "r²SCAN", "starting_structure": "a calculated one from the Alexandria database"}, "ground_state": {"method": "r²SCAN", "program": "dft", "energy_above_hull_meV_per_atom": 48, "magnetic_order": "none"}, "notes_on_the_results": {"notes": ["The free electrons' plasma energy is 3.87 eV (4.3 along b, 4.1 at 20° from c and 3.1 at 42° from a). The plasmon is given for light polarised in the direction in which the crystal conducts best. That polarisation's ε₁ first rises through zero at 0.97 eV, but with an ε₂ of 29 that is too damped to count as a plasmon. The lowest zero that is sharp, or has little loss, is the plasmon at 11.72 eV.", "For light polarised in the direction in which the crystal conducts best, the ε₂ of the transitions between bands is already over 1 at 0.3 eV, the lowest energy that is looked at, so no onset is given. A clear window, in which it stays under 1 just above the plasmon, is looked for only where the plasmon lies under 5 eV.", "At 633 nm, depending on the polarisation, the reflectance runs from 50 to 54%, a contrast of 4 points.", "The absorption of a small sphere of it in water has no strong, clear peak between 0.5 and 5 eV, but rises to 56 μm² per μm³ by 5 eV. The sphere's plasmon needs ε₁ near −3.5 and a small ε₂.", "From 3.65 eV to 4.03 eV, ε₁ is negative for one polarisation and positive for another, and that is the widest of several such stretches. But to count as hyperbolic it has to be larger in size than ε₂ in both, and no such range is 0.05 eV wide. Within that stretch it comes nearest at 3.79 eV, where ε is −2.0 + 17i along b and 1.6 + 14i at 6° from a."]}, "run_times": {"this_property": ["r²SCAN single point with independent-particle optics (9 atoms, 432 k-points, 155 bands, k·p interpolation between the k-points): 80 s on 16 vCPUs (Intel Xeon)."]}}